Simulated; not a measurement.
{"formula": "AgNiIrF6", "space_group": "P-31c", "property": "lattice thermal conductivity", "of": {"temperature_K": 300}, "method": {"name": "the phonons' Boltzmann equation with three-phonon, four-phonon and isotope scattering but none by spins, and wave-like tunnelling between branches, on forces from r²SCAN+U", "program": "The DFT code, phono3py 4.13 and FourPhonon 1.3, with our own scripts for the force constants", "known_error": "In our test of r²SCAN near 300 K on 44 crystals that are bonded in three dimensions, it lay typically 13% above single crystals' measured values and 50% above polycrystals', and one in ten was off by a factor of 2. None of those was a metal or a magnet, or held hydrogen."}, "notes": ["The crystal is taken as perfectly ordered, and any mixing of its elements on one kind of site, as in a solid solution, would usually lower the conductivity, and greatly if their masses differ widely.", "The conductivity is a mean over directions, for the perfect lattice as it is at 0 K, whether or not that survives to this temperature.", "The force constants were fitted to the forces in 78 randomly displaced supercells, with Born charges found by perturbation theory with PBEsol+U, on the crystal as relaxed in that, with a U of 6.2 eV on Ni.", "The forces are those of the antiferromagnetic state that was calculated, at 0 K. Heat that the spins carry is left out, and so is their scattering of phonons. That scattering would lower the lattice's part, above all where the spins are disordered. In our test at 300 K, MnF₂, MnO and MnTe, and NiO and Fe₂O₃ with a U, came out at 0.7 to 1.4 times their measured conductivities, but Cr₂O₃ at 3.4 times.", "The strongest bonds set the cubic forces' share, which says little of a loosely held atom.", "The carriers' medians are weighted by the heat that each mode carries, and that of the free path needn't be the product of the other two. These medians follow whichever modes still carry the heat, so more scattering can raise them.", "The carriers' speed along a direction is only its part that way, and the figures that name no direction are of the mean.", "Branches are counted from the lowest at each wavevector.", "The phonons' mesh has 405 wavevectors, and a listed mode's share of the heat is that of all its equivalent wavevectors together. The modes nearest Γ also stand for the longer waves that the mesh misses, so their shares, and those of the lowest frequencies, depend on the mesh.", "Tunnelling between branches is in the conductivity, and is left out of the shares of the heat and of the medians.", "The heat capacity and the diffusivity too are the vibrations' alone.", "Wavevectors q are in the reciprocal axes of the conventional cell.", "The values leave out spin–orbit coupling.", "The remaining notes are on the crystal's structure and ground state.", "In our tests on five chlorides and bromides, the gap in r²SCAN with a U was up to 1.5 eV too narrow. We have tested no fluoride, whose gap may be several eV too narrow.", "With spin–orbit coupling a gap in r²SCAN+U is usually too narrow, so it needn't be nearer the real one than the gap without.", "r²SCAN+U can choose the wrong magnetic order, or give one to a crystal that really has none."], "caution": "Some of these results are doubtful; see the notes after them.", "structure": {"cell": {"a": 5.334, "c": 10.361}, "sites": [["Ag", "2b", 0, 0, 0], ["Ni", "2c", "1/3", "2/3", 0.25], ["Ir", "2d", "2/3", "1/3", 0.25], ["F", "12i", -0.0001, 0.3557, 0.6482]], "relaxed_in": "r²SCAN+U (U = 2.4 eV on Ni)", "starting_structure": "a calculated one from the Alexandria database"}, "values": {"conductivity_W_per_m_K": 2.0, "conductivity_by_axis_W_per_m_K": {"a": 2.5, "b": 2.5, "c": 0.93}, "isotopically_pure_conductivity_W_per_m_K": 2.0, "conductivity_in_100_nm_grains_W_per_m_K": 1.7, "conductivity_by_axis_within_one_100_nm_grain_W_per_m_K": {"a": 2.2, "b": 2.2, "c": 0.78}, "frequency_below_which_heat_is_carried_in_100_nm_grains_cm-1": {"50%": 50, "90%": 152}, "percent_of_heat_by_the_lowest_three_branches_in_100_nm_grains": 47, "lattice_thermal_diffusivity_mm2_per_s": 0.8, "isochoric_heat_capacity_MJ_per_m3_K": 2.47, "heat_carriers": {"median_free_path_nm": 9.0, "median_speed_km_per_s": 1.7, "median_lifetime_ps": 5.7, "percent_of_heat_capacity_that_carries_half_the_heat": 2.3}, "heat_carriers_along_the_best_direction": {"median_speed_km_per_s": 1.4, "median_lifetime_ps": 5.5, "percent_of_heat_capacity_that_carries_half_the_heat": 1.5}, "heat_carriers_along_the_worst_direction": {"median_speed_km_per_s": 1.1, "median_lifetime_ps": 8.1, "percent_of_heat_capacity_that_carries_half_the_heat": 0.56}, "frequency_below_which_heat_is_carried_cm-1": {"50%": 46, "90%": 145}, "percent_of_heat_by_frequency_cm-1": {"0 to 20": 11, "20 to 40": 32, "40 to 60": 24, "60 to 80": 11, "80 to 100": 3, "100 to 120": 3, "120 to 140": 3, "140 to 160": 4, "160 to 180": 1, "180 to 200": 2, "over 200": 4}, "percent_of_heat_by_branch": {"1": 14, "2": 15, "3": 23, "4": 9, "5": 7, "6": 8, "7 to 54": 23}, "modes_that_carry_the_most_heat": [{"branch": 3, "at": "q = (1/9, 0, 0)", "equivalent_wavevectors": 6, "frequency_cm-1": 32, "speed_km_per_s": 3.9, "lifetime_ps": 19, "percent_of_heat": 7.6}, {"branch": 3, "at": "q = (1/9, 0, 1/5)", "equivalent_wavevectors": 12, "frequency_cm-1": 37, "speed_km_per_s": 3.5, "lifetime_ps": 8.9, "percent_of_heat": 4.7}, {"branch": 2, "at": "q = (1/9, 0, 1/5)", "equivalent_wavevectors": 12, "frequency_cm-1": 18, "speed_km_per_s": 1.8, "lifetime_ps": 21, "percent_of_heat": 2.9}, {"branch": 1, "at": "q = (1/9, 0, 1/5)", "equivalent_wavevectors": 12, "frequency_cm-1": 14, "speed_km_per_s": 1.4, "lifetime_ps": 29, "percent_of_heat": 2.4}, {"branch": 2, "at": "q = (1/9, 0, 0)", "equivalent_wavevectors": 6, "frequency_cm-1": 15, "speed_km_per_s": 1.9, "lifetime_ps": 24, "percent_of_heat": 2.4}, {"branch": 2, "at": "q = (1/9, 1/9, 0)", "equivalent_wavevectors": 6, "frequency_cm-1": 25, "speed_km_per_s": 1.9, "lifetime_ps": 29, "percent_of_heat": 1.9}, {"branch": 3, "at": "q = (0, 0, 1/5)", "equivalent_wavevectors": 2, "frequency_cm-1": 18, "speed_km_per_s": 2.7, "lifetime_ps": 32, "percent_of_heat": 1.8}, {"branch": 1, "at": "q = (1/9, 0, 2/5)", "equivalent_wavevectors": 12, "frequency_cm-1": 21, "speed_km_per_s": 1.4, "lifetime_ps": 26, "percent_of_heat": 1.7}], "heat_capacity_weighted_anharmonic_linewidth_percent_of_frequency": 2.9, "cubic_forces_at_classical_thermal_displacements_percent_of_harmonic": 20, "four_phonon_percent_of_heat_carrying_phonons_scattering": 14, "tunnelling_percent_of_conductivity": 13}, "ground_state": {"method": "r²SCAN+U", "program": "dft", "energy_above_hull_meV_per_atom": 51, "magnetic_order": "antiferromagnetic", "kind_of_order_is_decided_in_this_method": false}, "notes_on_the_results": {"notes": ["The conductivity would be 15% higher without four-phonon scattering, and unchanged in the relaxation-time approximation.", "Our own correction for the longest sound waves, which phono3py's mesh samples poorly, gives 9% of the conductivity.", "The grains' walls are taken to scatter every phonon. The conductivity in grains includes 0.27 W/(m K) of tunnelling, which was calculated again with the walls' scattering added to the modes' widths. The values by axis within one grain include tunnelling.", "Tunnelling isn't calculated again for the mean values without four-phonon scattering and with one isotope of each element, but is held at 0.27 W/(m K).", "By the fitted force constants, the lowest optical mode at Γ is 40 cm⁻¹, moving the atoms mostly perpendicular to c, with 54% of its kinetic energy on Ir, 31% on F and 15% on Ni; and the lowest mode of the waves that double the cell, at A, is 26 cm⁻¹, moving the atoms mostly perpendicular to c, with 44% of its kinetic energy on Ir, 26% on F, 17% on Ag and 13% on Ni. Under 40 cm⁻¹ the fit can be off by tens of cm⁻¹, and can hide a weak instability. A mode can be low because its atoms are heavy, so these shares needn't show which atom is held most loosely.", "A separate calculation of its harmonic spectrum, by frozen waves, found no imaginary mode at its own wavevectors.", "The remaining notes are on the crystal's structure and ground state.", "The magnetic order is undecided, since the lowest states are too close to rank with confidence.", "The gap depends on the order: in r²SCAN+U and on the same k-points, another state, with a net moment of 2.0 μB per formula unit, has a gap that is 0.05 eV narrower."]}, "run_times": {"this_property": ["Drawing of randomly displaced supercells: 2 s on 4 vCPUs (Intel Xeon).", "r²SCAN+U single point, 76 runs (spin-polarised): from 11 s (54 atoms, 4 k-points) to 72 s (90 atoms, 2×2×2 k-mesh) on 16 vCPUs (AMD EPYC), summing to 35 min.", "r²SCAN+U single point, 6 runs (54 atoms, 3 k-points, spin-polarised): 29 to 40 s each on 4 vCPUs (AMD EPYC), summing to 3.8 min.", "PBEsol+U single point, 2 runs (18 atoms, spin-polarised): 19 s (48 k-points) and 31 s (196 k-points) on 4 vCPUs (AMD EPYC).", "PBEsol+U relaxation (18 atoms, 48 k-points, spin-polarised, 5 steps): 27 s on 4 vCPUs (AMD EPYC).", "PBEsol+U single point with band energies (18 atoms, 196 k-points, bands at 35 k-points, spin-polarised): 21 s on 16 vCPUs (AMD EPYC).", "PBEsol+U single point with band energies (18 atoms, 196 k-points, bands at 3 k-points, spin-polarised): 36 s on 4 vCPUs (AMD EPYC).", "PBEsol+U DFPT permittivity and Born charges with their ground state (18 atoms, 75 k-points, further k-points of its own for the field's response, spin-polarised): 57 s on 16 vCPUs (AMD EPYC).", "phono3py and FourPhonon, phonon Boltzmann transport with three-phonon scattering and randomly sampled four-phonon processes, after a fit of force constants to given forces (18 atoms, 405 three-phonon q-points): 4.9 min on 16 vCPUs (AMD EPYC).", "Together these used 11 vCPU-hours."]}}